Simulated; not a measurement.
{"step": "hfac* + O* → CF3C(O)CC(CF3)O* + OH*", "abbreviations": {"hfac": "hexafluoroacetylacetonate, C5HO2F6"}, "face": "Cu(111)", "about": "Part of a network of reactions for the thermal atomic layer deposition of Cu on itself. The slab was cut from the crystal at rev-vdW-DF2's lattice (a = 3.608 Å), and is 6.2 Å thick, with its lowest 50% of atoms held. In rev-vdW-DF2's tests of this slab with Cl, CO and an adatom, a finer k-mesh than the energies' moved an energy of adsorption by up to 0.02 eV (1.4%), a wider cell (where the site was the same) by 0.03 eV (2.2%), and more held layers by 0.04 eV (3.0%), where the percentages are of those energies' mean size.", "method": "Plane-wave PAW DFT in our DFT code. rev-vdW-DF2 made the structures and vibrations, from starts that learned potentials proposed, and r²SCAN+rVV10, optB88-vdW and RPBE are single points on those structures. optB88-vdW is close kin to rev-vdW-DF2, so their agreement shows little, and RPBE has no dispersion, so it binds large fragments too weakly. A star marks what is adsorbed. Each fragment is alone in its cell on a clean face, where a film that grows is crowded and rough. Energies are electronic, with no zero-point energy unless they say so. The slab is Cu100, with its lowest 50 atoms held, in a cell of 1.41 nm² by 25 Å, with a dipole correction. Its k-mesh is 2×2 shifted for structures and 3×3 shifted for energies, which are extrapolated from a Gaussian smearing of 0.2 eV. Each energy had a search for lower electronic states. rev-vdW-DF2's also tested for a magnet, and the other methods have spin only where it found one. Wavenumbers are with the slab held still, so by the reduced mass the stretch of a bond to one of its atoms is too low, by up to about half where that atom is much the lighter. Reactants and products are each at their lowest found, and apart, from runs that aren't among those timed here. Atoms count as bonded within 1.22 times the sum of their covalent radii plus 0.1 Å, and hollows of different stacking aren't told apart.", "search": "The learned potential PET-MAD began 18 scans and 40 guesses with the bonds half made, and refined the lowest, which it also tried at 24 other places. Another learned potential climbed from 32 copies of the lowest tops. DFT tried 4 of the lowest paths, and a lower one may exist. Moves between sites and conformers are taken to be faster than the step. One calculator jumped between all these structures, which is the likely cause of any warning on its trajectory's energy.", "known_errors": ["Against 15 barriers of small molecules on Ru, Rh, Ir and NiAl, derived from measurements (three are those of functionals that match molecular beams, one of them RPBE), the mean absolute error was 0.41 eV (46% of the mean size) in rev-vdW-DF2, 0.50 (55%) in r²SCAN+rVV10, 0.35 (39%) in optB88-vdW and 0.16 (18%) in RPBE. On average rev-vdW-DF2 put the 7 from the gas 0.56 eV (77%) too low, the 5 splittings on the surface 0.29 eV (31%) too low and the 3 recombinations 0.28 eV (22%) too high. In rev-vdW-DF2, 29 differences between them of over 0.2 eV (0.87 on average) were 58% off, and 86% had the right sign. So rev-vdW-DF2 missed our pass mark (0.2 eV and 25%, with differences under 50% off and 85% right in sign). RPBE met it. Trends between faces are barely tested. No measured case had a halogen, a precursor or a large ligand, or was on Mo or a silicide.", "A random 162 steps were searched again on PET-MAD alone, about three times as hard and from another seed. In rev-vdW-DF2 its top was over 0.1 eV lower (about 14% of a typical barrier) in 24, and that much higher in 11. Only 10 of the lower ones were converged saddles that lead to the products, and those were at most 0.5 eV lower.", "As a test of the program alone, VASP made r²SCAN+rVV10 single points on the same structures for 1099 steps of smaller fragments without spin. Its barriers differed from our DFT code's by a mean 0.004 eV (0.6% of their mean size), and by at most 0.03."], "outcome": "The top is a saddle that was converged on DFT's forces, with a negative curvature along its mode. DFT relaxations from its two sides gave the structures before and after it. Those could stop at 0.05 eV/Å, so either may be a shelf and no true minimum.", "top_above_the_reactants_eV": {"rev-vdW-DF2": 0.71, "r²SCAN+rVV10": 0.77, "optB88-vdW": 0.77, "RPBE": 0.87, "range": "0.16 eV, 21% of their mean size (0.06 eV without RPBE)"}, "reaction_energy_eV": {"rev-vdW-DF2": -0.19, "r²SCAN+rVV10": -0.28, "optB88-vdW": -0.12, "RPBE": 0.05, "range": "0.33 eV, 206% of their mean size (0.16 eV without RPBE)", "signs": "differ, but only by RPBE's"}, "rates": {"about": "By transition-state theory, at kT/h over the highest in free energy of the top and the two sides, with no tunnelling, diffusion or count of equivalent paths. Where two fragments meet, a constant is per site, and is to be multiplied by both coverages. The adsorbate's atoms vibrate harmonically on a rigid slab, with imaginary modes and those under 50 cm⁻¹ raised to that, which understates the entropy of what is loosely bound.", "°C": [200, 300, 400], "forward": {"rev-vdW-DF2_zero_point_change_to_the_top_eV": -0.16, "rev-vdW-DF2_prefactor_over_the_top_at_300_°C_per_s": "1.3e+12", "log10_rate_constant_per_s": {"rev-vdW-DF2": [6.3, 7.3, 8.1], "r²SCAN+rVV10": [5.6, 6.7, 7.6], "optB88-vdW": [5.6, 6.7, 7.6], "RPBE": [4.5, 5.9, 6.8], "range": [1.8, 1.4, 1.3], "range_without_RPBE": [0.7, 0.6, 0.5]}}, "backward": {"rev-vdW-DF2_zero_point_change_to_the_top_eV": -0.13, "rev-vdW-DF2_prefactor_over_the_top_at_300_°C_per_s": "4.3e+12", "log10_rate_constant_per_s": {"rev-vdW-DF2": [4.4, 5.8, 6.9], "r²SCAN+rVV10": [2.7, 4.5, 5.7], "optB88-vdW": [4.5, 5.9, 6.9], "RPBE": [5.2, 6.5, 7.4], "range": [2.5, 2.0, 1.7], "range_without_RPBE": [1.8, 1.4, 1.2]}}}, "in_rev-vdW-DF2": {"apart": {"hfac*": "O to 2 Cu (×2)", "O*": "O to 3 Cu", "OH*": "O to 3 Cu", "CF3C(O)CC(CF3)O*": "O to 1 Cu (×2); C to 2 Cu"}, "along_the_path": {"before": {"eV_against_the_top_on_the_structures_mesh": -0.31, "parting_C3–H4_Å": 1.11, "forming_H4–O15_Å": 2.18, "bonded": "O to 1 Cu (×2); C to 1 Cu; O to 3 Cu"}, "top": {"eV_against_the_top_on_the_structures_mesh": 0.0, "parting_C3–H4_Å": 1.35, "forming_H4–O15_Å": 1.3, "bonded": "O to 1 Cu (×2); C to 1 Cu; O to 3 Cu"}, "after": {"eV_against_the_top_on_the_structures_mesh": -0.77, "parting_C3–H4_Å": 3.4, "forming_H4–O15_Å": 0.97, "bonded": "O to 1 Cu (×2); C to 1 Cu; O to 3 Cu"}}, "at_the_top": {"bonds_to_the_slab_Å": {"O1–Cu(s)": [2.02], "C3–Cu(s)": [2.08], "O6–Cu(s)": [2.02], "O15–Cu(s)": [1.94, 1.95, 2.02]}, "own_bonds_Å": {"O1–C2": 1.26, "C2–C3": 1.43, "C3–H4": 1.35, "C3–C5": 1.42, "C5–O6": 1.27, "C5–C7": 1.55, "C7–F8": 1.34, "C7–F9": 1.35, "C7–F10": 1.36, "C2–C11": 1.55, "C11–F12": 1.35, "C11–F13": 1.35, "C11–F14": 1.34}, "bader_charge_e": -1.65, "bader_charges_e": {"O1": -1.09, "C2": 0.87, "C3": -0.32, "C5": 0.83, "O6": -1.11, "C7": 1.75, "F8": -0.61, "F9": -0.63, "F10": -0.63, "C11": 1.77, "F12": -0.63, "F13": -0.61, "F14": -0.62, "O15": -1.03}, "work_function_eV": {"clean": 5.04, "with_it": 5.62}, "d_band_centre_of_the_bonded_atoms_when_clean_eV": -2.45, "largest_move_of_a_slab_atom_Å": 0.16, "wavenumbers_cm-1": "1216i 24 30 49 56 65 71 92 119 130 154 164 241 262 276 296 333 339 397 420 447 467 493 497 499 564 597 638 688 701 721 769 830 1008 1062 1082 1096 1119 1135 1141 1208 1254 1346 1452 1513", "structure_Å": "O1 0.00 0.00 2.11; C2 0.45 1.00 2.73; C3 1.08 2.12 2.11; H4 0.02 2.86 1.75; C5 2.18 2.87 2.59; O6 2.60 3.96 2.09; C7 3.15 2.32 3.67; F8 3.15 3.09 4.77; F9 2.86 1.05 4.04; F10 4.41 2.30 3.17; C11 -0.03 1.05 4.20; F12 0.43 2.12 4.87; F13 -1.39 1.13 4.20; F14 0.32 -0.06 4.88; O15 -1.01 3.45 1.21; Cu(s) 0.06 -0.21 0.10; Cu(s) 1.37 2.01 0.06; Cu(s) 2.65 4.32 0.11; Cu(s) -1.29 1.98 -0.04; Cu(s) -2.51 4.29 0.15; Cu(s) 0.11 4.40 -0.04"}}, "notes": ["Whatever has over nine atoms other than H is in a wider cell than the rest. Each energy is taken against its own cell's clean slab."], "run_times": ["a search for a fragment's poses with the learned potential PET-MAD (114 atoms): 952 s on 16 vCPUs (AMD EPYC).", "a search for a step's saddles with the learned potential PET-MAD (115 atoms): 2,241 s on 16 vCPUs (Intel Xeon).", "rev-vdW-DF2 search for a saddle and its ends in our DFT code, with the learned potential PET-MAD choosing the steps, 2 runs (115 atoms): 2,814 to 3,658 s each on 16 vCPUs (Intel Xeon).", "rev-vdW-DF2 relaxation of a slab in our DFT code (100 atoms): 52 s on 16 vCPUs (AMD EPYC).", "rev-vdW-DF2 single point on a slab in our DFT code, with a search for lower electronic states, 3 runs (100 to 115 atoms): 39 to 949 s each on 16 vCPUs (AMD EPYC, Intel Xeon).", "r²SCAN+rVV10 single point on a slab in our DFT code, with a search for lower electronic states, 2 runs (100 to 115 atoms): 264 to 516 s each on 16 vCPUs (AMD EPYC).", "optB88-vdW single point on a slab in our DFT code, with a search for lower electronic states, 2 runs (100 to 115 atoms): 194 to 318 s each on 16 vCPUs (Intel Xeon).", "RPBE single point on a slab in our DFT code, with a search for lower electronic states, 2 runs (100 to 115 atoms): 118 to 152 s each on 16 vCPUs (Intel Xeon).", "searches for saddles and their ends with a learned potential, and not DFT (115 atoms): 24 s on one shared H100.", "rev-vdW-DF2 force constants of an adsorbate by finite differences in our DFT code, 3 runs (115 atoms): 1,932 to 2,847 s each on 16 vCPUs (Intel Xeon)."]}